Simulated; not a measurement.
{"formula": "La3RuSi3", "space_group": "C2/m", "property": "Bader charges", "method": {"name": "r²SCAN, with Bader's analysis of the density", "program": "our DFT code", "known_error": "In our tests on over 100 crystals, our DFT code's and VASP's mean charges of an element differed by 0.01 e in the median, and by about 0.3 e at most, in perchlorates, where our DFT code's match a calculation with all the electrons."}, "notes": ["Sites are numbered by element in the order of the structure's list, and are given only where an element's atoms differ by 0.05 e or more.", "A Bader charge is not an oxidation state: in a salt it's usually smaller, and in an alloy it also counts how the atoms share the space.", "Our own script averages the atoms' charges, and gives any maximum of the density on a bond between two like atoms of a non-metal or metalloid to those atoms.", "Electrons between the atoms, as in an electride, count as an atom's unless the density has a maximum there.", "The remaining notes are on the crystal's structure and ground state.", "r²SCAN can give a metal moments that are too large, or that the real one lacks, and can choose the wrong order."], "caution": "The crystal's structure or ground state is in some doubt; see the notes after the results.", "values": {"mean_charges_e": {"La": 1.25, "Ru": -1.11, "Si": -0.88}, "charges_of_unlike_sites_e": {"La1": 1.36, "La2": 1.16, "La3": 1.23, "Si1": -0.28, "Si2": -1.24, "Si3": -1.12}, "mean_basin_volumes_Å3": {"La": 24.6, "Ru": 21.8, "Si": 23.6}}, "structure": {"cell": {"a": 11.555, "b": 4.371, "c": 14.252, "beta": 112.45}, "sites": [["La", "4i", 0.0218, 0, 0.3789], ["La", "4i", 0.104, 0, 0.9202], ["La", "4i", 0.2494, 0, 0.2256], ["Ru", "4i", 0.2598, 0, 0.5836], ["Si", "4i", 0.3369, 0, 0.4516], ["Si", "4i", 0.4013, 0, 0.9245], ["Si", "4i", 0.434, 0, 0.7572]], "relaxed_in": "r²SCAN", "starting_structure": "a calculated one from the Alexandria database"}, "ground_state": {"method": "r²SCAN", "program": "our DFT code", "energy_above_hull_meV_per_atom": 44, "magnetic_order": "antiferromagnetic", "kind_of_order_is_decided_in_this_method": false}, "notes_on_the_results": {"notes": ["The remaining notes are on the crystal's structure and ground state.", "The magnetic order is undecided, since the lowest states are too close to rank with confidence."]}, "run_times": {"this_property": ["Our DFT code, r²SCAN single point with Bader charges (28 atoms, 144 k-points, spin-polarised): 2.4 min on 16 vCPUs (AMD EPYC)."]}}